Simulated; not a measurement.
{"formula": "K2NaTcO4", "space_group": "I-4", "property": "Bader charges", "method": {"name": "r²SCAN, with Bader's analysis of the density", "program": "our DFT code", "known_error": "In our tests on over 100 crystals, our DFT code's and VASP's mean charges of an element differed by 0.01 e in the median, and by about 0.3 e at most, in perchlorates, where our DFT code's match a calculation with all the electrons."}, "notes": ["A Bader charge is not an oxidation state: in a salt it's usually smaller, and in an alloy it also counts how the atoms share the space.", "Our own script averages the atoms' charges, and gives any maximum of the density on a bond between two like atoms of a non-metal or metalloid to those atoms."], "structure": {"cell": {"a": 6.046, "c": 7.365}, "sites": [["K", "2a", 0, 0, 0], ["K", "2c", 0, 0.5, 0.25], ["Na", "2b", 0, 0, 0.5], ["Tc", "2d", 0, 0.5, 0.75], ["O", "8g", 0.1666, 0.2736, 0.6651]], "relaxed_in": "r²SCAN", "starting_structure": "a calculated one from the Alexandria database"}, "values": {"mean_charges_e": {"K": 0.84, "Na": 0.88, "Tc": 1.98, "O": -1.14}, "mean_basin_volumes_Å3": {"K": 19.4, "Na": 9.0, "Tc": 15.6, "O": 17.8}}, "ground_state": {"method": "r²SCAN", "program": "our DFT code", "energy_above_hull_meV_per_atom": 42, "magnetic_order": "none"}, "notes_on_the_results": {"notes": ["The remaining notes are on the crystal's structure and ground state.", "At its size, the gap in r²SCAN is typically 20 to 40% too narrow, by our tests, and can be under half the real one."]}, "run_times": {"this_property": ["Our DFT code, r²SCAN single point with Bader charges (8 atoms, 288 k-points): 12 s on 4 vCPUs (Intel Xeon)."]}}